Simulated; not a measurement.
{"formula": "MgCuZn4", "space_group": "Pmma", "property": "orbital make-up of the electronic states", "method": {"name": "r²SCAN, with Löwdin's projections of the states", "program": "our DFT code", "known_error": "In our tests on 61 crystals, our DFT code and VASP agreed within 0.05 eV on a centre and 1 point on a share nine times in ten, but another choice of orbitals often changes a share by 10 to 60% of itself, and typically moves a centre by 0.1 eV, or by 0.3 for an early metal's d and 0.7 for a metal's p."}, "notes": ["Our DFT code projects the states on free atoms' orbitals, made orthogonal by Löwdin's method, and our own script averages over energy, so counts and shares are approximate.", "A shell's centre is the mean energy of the middle 80% of its filled states, over all its element's atoms, and its marks are the means around their 10% and 90% points. Its count includes its share of the bonds, so a formally empty shell has one too.", "In our tests against measurement (in arXiv:1505.05245 and arXiv:2007.11150), r²SCAN put the d states of Zn and Cd 1.6 to 3.2 eV too high.", "Energies are from the Fermi level, and states are counted down to −12 eV, or −17 for Zn 3d. A shell may have gaps between its marks, so its centre is a mean and needn't be a level. Weight in a distant band can pull a mark far out, and the centre too.", "Densities of states are of both spins, and are converged to about 5%, except beside narrow peaks and in dips. Those at the Fermi level are averaged over about 0.1 eV, so beside a steep edge they take in its tail."], "caution": "Some of these results are doubtful; see the notes after them.", "structure": {"cell": {"a": 8.367, "b": 2.911, "c": 7.208}, "sites": [["Mg", "2e", 0.25, 0, 0.4497], ["Cu", "2e", 0.25, 0, 0.8179], ["Zn", "2a", 0, 0, 0], ["Zn", "2f", 0.25, 0.5, 0.1134], ["Zn", "4j", 0.0269, 0.5, 0.6825]], "relaxed_in": "r²SCAN", "starting_structure": "a calculated one from the Alexandria database"}, "values": {"filled_shells": {"Cu 3d": {"electrons_per_atom": 9.8, "centre_eV": -3.48, "lower_mark_eV": -4.4, "upper_mark_eV": -2.7}, "Zn 3d": {"electrons_per_atom": 10.0, "centre_eV": -7.72, "lower_mark_eV": -8.3, "upper_mark_eV": -7.2}}, "states_at_the_fermi_level_per_eV_per_atom": 0.25, "mean_states_per_eV_per_atom_in_ranges_from_the_fermi_level": {"−1.5 to 0 eV": 0.28, "−0.3 to 0 eV": 0.27, "0 to 0.3 eV": 0.26, "0 to 1.5 eV": 0.22}, "shares_at_the_fermi_level_percent": {"Cu 3d": 4, "Zn 3d": 1, "the rest": 95}, "states_at_the_fermi_level_per_eV_per_atom_of_its_element": {"Cu 3d": 0.055, "Zn 3d": 0.005}}, "ground_state": {"method": "r²SCAN", "program": "our DFT code", "energy_above_hull_meV_per_atom": 68, "magnetic_order": "none"}, "notes_on_the_results": {"notes": ["Within 1.5 eV of the Fermi level the density of states, per eV and atom and averaged over about 0.1 eV, is highest (0.31) at the lower end of that range. Within 1.5 eV of the Fermi level it is lowest (0.20) at +1.10 eV.", "The rest of the states lies in shells that aren't named, such as most elements' outer s, or in no orbital, as between the atoms. At the Fermi level it is so large that the named shells are a poor description. Most metals' empty p shells aren't projected on, so their neighbours' counts and shares take in part of that weight."]}, "run_times": {"this_property": ["Our DFT code, r²SCAN single point with density of states (12 atoms, 300 k-points, 1,584-point k-mesh for the density of states): 27 s on 16 vCPUs (AMD EPYC)."]}}